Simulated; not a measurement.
{"formula": "MnNpO4", "space_group": "Cmmm", "property": "optical response and colour of a metal", "method": {"name": "r²SCAN+U (U = 1.7 eV on Mn and 1 eV on Np)", "program": "dft", "known_error": "In our tests on 21 metals, its reflectance near 633 nm missed the measured one by 4 percentage points in the median, but by 19 to 28 in copper, TiN and AuAl₂, and in an earlier test by 38 in VN."}, "notes": ["The spectrum is that of independent particles, without local fields or spin–orbit coupling. The free electrons' damping isn't calculated, but taken as 0.1 eV. The transitions between bands are smeared by 0.1 eV, and their lifetimes, which would smooth peaks and dips, are left out.", "A reflectance is a flat surface's at normal incidence, and the colour is that of its mirror reflection in daylight. They and ε are means over polarisations. The film is free-standing and has that mean ε, and the sunlight is AM1.5G. The sphere is far smaller than the wavelength, and a value for a range is a mean over photon energy. The dip is the lowest clear local minimum from 390 to 750 nm, and its place is only rough.", "These are the figures of the magnetic order that is given, and can change much with that order. The plasma energy and colour can be far off if the moments are false. Correlation, which makes the electrons of a narrow f band heavier, is left out, so the real plasma energies are probably lower. r²SCAN+U misplaces the f levels of Np, so the transitions from or to them are unreliable.", "The remaining notes are on the crystal's structure and ground state.", "The ground state's moments on neptunium are the spins alone, without the orbital moments that spin–orbit coupling brings. The real moments on neptunium, and their order, may be quite different, or they may vanish.", "r²SCAN+U can choose the wrong magnetic order, or give one to a crystal that really has none."], "caution": "Some of these results are doubtful; see the notes after them.", "values": {"unscreened_plasma_energy_of_free_electrons_eV": null, "polarisation_of_plasmon_and_onset": "none, as they are those of the mean ε", "lowest_plasmon_eV": null, "interband_onset_eV": null, "reflectance_percent": {"450 nm": 23, "550 nm": 18, "633 nm": 19, "650 nm": 19}, "permittivity_at_633_nm": {"ε1": 5.7, "ε2": 2.3}, "dip_in_reflectance": {"wavelength_nm": 410, "reflectance_percent": 18}, "interband_ε2": {"0.5 eV": 11, "0.75 eV": 9.6, "1 eV": 2.7, "1.25 eV": 1.3, "1.5 eV": 1.1, "2 eV": 2.3, "3 eV": 2.8, "5 eV": 4.7}, "colour_CIELAB": {"L*": 51, "a*": -1, "b*": -6, "C*": 6}, "sunlight_absorbed_by_an_opaque_piece_percent": 77, "daylight_through_a_10_nm_film_percent": 76, "width_of_hyperbolic_range_eV": 0.31, "absorption_of_a_small_sphere_in_water_um2_per_um3": {"400 to 700 nm": 7.6, "700 to 1350 nm": 7.7}, "mean_interband_ε2_from_800_to_2500_nm": 4.7}, "structure": {"cell": {"a": 6.604, "b": 6.558, "c": 3.488}, "sites": [["Mn", "2a", 0, 0, 0], ["Np", "2c", 0.5, 0, 0.5], ["O", "4h", 0.2015, 0, 0.5], ["O", "4i", 0, 0.2995, 0]], "relaxed_in": "r²SCAN+U (U = 1.7 eV on Mn and 1 eV on Np)", "starting_structure": "a calculated one, made by putting other elements into a structure from the Materials Project or the Crystallography Open Database and relaxing it with the learned potential PET-OMat"}, "ground_state": {"method": "r²SCAN+U", "program": "dft", "energy_above_hull_meV_per_atom": 79, "magnetic_order": "ferromagnetic", "kind_of_order_is_decided_in_this_method": false}, "notes_on_the_results": {"notes": ["In this method it is a semimetal, whose few free carriers depend on how the Fermi level is smeared. Their plasma energy comes out about 1.5 eV (1.1 along a, 1.4 along b and 1.8 along c), which is too rough to count as a value, and the plasmon gets none either.", "Up to 8 eV, the mean ε₂ of the transitions between bands has 6 peaks, of which the lowest in energy and the most prominent are 11 at 0.6 eV, 4.4 at 2.8 eV, 5.0 at 4.9 eV and 4.7 at 5.9 eV. It is already over 1 at 0.3 eV, the lowest energy that is looked at, so no onset is given.", "At 633 nm, by axis, ε is 8.7 + 3.5i along a, 5.1 + 0.99i along b and 3.4 + 2.6i along c. Depending on the polarisation, it reflects 27% along a, 15% along b and 15% along c, a contrast of 12 points.", "Between 0.5 and 5 eV, a small sphere of it in water absorbs with its most prominent peak at 1.16 eV, where its cross-section for each volume is 18 μm² per μm³ and ε is −2.9 + 2.5i for the polarisation that absorbs most. By 5 eV that cross-section has risen further, to 33. The sphere's plasmon needs ε₁ near −3.5 and a small ε₂.", "From 0.87 eV to 1.18 eV the crystal is hyperbolic: ε₁ is negative for one polarisation and positive for another, and in both larger in size than ε₂. The loss matters least at 1.04 eV, where ε is 7.1 + 0.73i along a, 1.4 + 2.6i along b and −6.0 + 4.2i along c. Its lower end is set by the negative ε₁, and just beyond it ε is −12 + 13i along c. Its upper end is set by the negative ε₁, and just beyond it ε is −2.2 + 2.3i along c.", "The remaining notes are on the crystal's structure and ground state.", "The crystal comes out as a metal with its U, which suits insulators: a U favours moments, and an order of charges or orbitals that would open a gap can be missed."]}, "run_times": {"this_property": ["r²SCAN+U single point with independent-particle optics (6 atoms, 1,152 k-points, 42 empty bands, k·p interpolation between the k-points, spin-polarised): 10 min on 16 vCPUs (Intel Xeon)."]}}